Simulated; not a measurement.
{"formula": "YFeRuSi2", "space_group": "I-4m2", "property": "magnetic ground state among collinear orders", "method": {"name": "r²SCAN", "program": "dft", "known_error": "On metals of V to Ni other than oxides and halides in our tests, it told rightly whether a magnet has a net moment or is an antiferromagnet in 82 of 96, made strong magnets' net moments 14% too large on average, and gave moments to 13 of 22 that have no magnetic order. Its competing phases and elements may have used any of our builds. Put on one zero, their energies agreed within 0.13 meV per atom in nine of ten, but about one magnetic run in fifty ended in another state."}, "notes": ["The moments are spins alone, and a site's is that within a sphere whose radius is about 0.4 of its atom's shortest bond.", "r²SCAN puts the magnetic metals Cr, Fe and Co too low in energy beside many of their compounds, so one that has been made can seem unstable, most of all where that element is among its competing phases.", "Plain r²SCAN's moments in the antiferromagnetic metals that we tested were about right where the measured ones are large, but 1 to 2 μB too high where those are about 2 μB or less. Plain r²SCAN also gives moments, small or large, to many metals that have no magnetic order."], "caution": "Some of these results are doubtful; see the notes after them.", "values": {"magnetic_order": "antiferromagnetic", "kind_of_order_is_decided_in_this_method": true, "net_moment_μB_per_formula_unit": 0.0, "site_moments_μB": {"Fe": [2.41, -2.41], "Si": [0.03, -0.03, 0.0]}, "list_of_orders": [{"order": "the ground state's order (spins opposed in half of the Fe–Fe pairs at 3.96 Å and half at 5.81 Å)", "energy_meV_per_magnetic_atom": -87}, {"order": "spins opposed in all of the Fe–Fe pairs at 3.96 Å and half at 5.81 Å", "energy_meV_per_magnetic_atom": -53}, {"order": "spins opposed in none of the Fe–Fe pairs at 3.96 Å and all at 5.81 Å", "energy_meV_per_magnetic_atom": -40}, {"order": "parallel spins", "energy_meV_per_magnetic_atom": 0}]}, "structure": {"cell": {"a": 3.959, "c": 10.183}, "sites": [["Y", "2a", 0, 0, 0], ["Fe", "2c", 0, 0.5, 0.25], ["Ru", "2d", 0, 0.5, 0.75], ["Si", "4e", 0, 0, 0.3792]], "relaxed_in": "r²SCAN", "starting_structure": "a calculated one from the Alexandria database"}, "ground_state": {"method": "r²SCAN", "program": "dft", "energy_above_hull_meV_per_atom": 27}, "notes_on_the_results": {"notes": ["By their coarse meshes of k-points, the list's energies can be several meV off.", "Spins are opposed in half of the Fe–Fe pairs at 3.96 Å and in all at 5.60 Å. The spins form alternating (101) layers, 3.7 Å apart.", "This is the lowest state found from 13 collinear starts. The list's distances and energies, per Fe, are from rougher runs with fewer k-points, on one structure close to the final one. With the two compared states relaxed and with the full k-points, this state lies 59 meV per Fe below parallel spins.", "Parallel spins gain 12.9 meV per Fe by a distortion that changes the crystal's symmetry, to which an opposed order led, and the comparison allows for that.", "In its magnetic order, a distortion strains the crystal by up to 0.5% and shifts atoms by up to 0.02 Å, which is averaged out in the structure that is given."]}}